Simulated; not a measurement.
{"formula": "La2BiRhO6", "space_group": "P2_1/c", "property": "orbital make-up of the electronic states", "method": {"name": "r²SCAN, with Löwdin's projections of the states", "program": "our DFT code", "known_error": "In our tests on 61 crystals, our DFT code and VASP agreed within 0.05 eV on a centre and 1 point on a share nine times in ten, but another choice of orbitals often changes a share by 10 to 60% of itself, and typically moves a centre by 0.1 eV, or by 0.3 for an early metal's d and 0.7 for a metal's p."}, "notes": ["Our DFT code projects the states on free atoms' orbitals, made orthogonal by Löwdin's method, and our own script averages over energy, so counts and shares are approximate.", "A shell's centre is the mean energy of the middle 80% of its filled states, over all its element's atoms, and its marks are the means around their 10% and 90% points. Its count includes its share of the bonds, so a formally empty shell has one too.", "What a shell has below the lowest energy that is counted, as in the 2s bands of N, O and F, is left out, so its count can be short.", "Energies are from the valence-band top, and states are counted down to −12 eV, or −17 for Bi 6s. A shell may have gaps between its marks, so its centre is a mean and needn't be a level. Weight in a distant band can pull a mark far out, and the centre too.", "The shares of the highest filled and the lowest empty state are means over any states that are degenerate with them. Those within 0.3 eV can differ, since a flatter band nearby can outweigh that state.", "The rest of the states lies in shells that aren't named, such as most elements' outer s, or in no orbital, as between the atoms. Most metals' empty p shells aren't projected on, so their neighbours' counts and shares take in part of that weight.", "The d shell of La is wide enough to take in part of the neighbours' states, so its weight in the filled states can be too high.", "The f shell of La is empty in the free atom, so its count is mixed in from other states, and its weight in the filled states depends much on the projection.", "r²SCAN puts the empty f levels of La too low, so their share of the lowest empty states can be too high.", "These states are calculated without spin–orbit coupling, which would split Bi 6p.", "The remaining notes are on the crystal's structure and ground state.", "In our tests on compounds of Rh, Ir, Pd, Pt or Au with oxygen or a halogen, the gap in r²SCAN was typically 30 to 50% narrower than HSE06's, which may itself be too wide.", "With spin–orbit coupling a gap in r²SCAN is usually too narrow, so it needn't be nearer the real one than the gap without."], "values": {"filled_shells": {"La 5d": {"electrons_per_atom": 1.2, "centre_eV": -4.03, "lower_mark_eV": -6.2, "upper_mark_eV": -1.8}, "La 4f": {"electrons_per_atom": 0.2, "centre_eV": -2.97, "lower_mark_eV": -5.0, "upper_mark_eV": -0.7}, "Bi 6s": {"electrons_per_atom": 1.7, "centre_eV": -8.93, "lower_mark_eV": -10.7, "upper_mark_eV": -1.1}, "Bi 6p": {"electrons_per_atom": 1.3, "centre_eV": -5.06, "lower_mark_eV": -6.0, "upper_mark_eV": -2.3}, "Rh 4d": {"electrons_per_atom": 7.3, "centre_eV": -2.24, "lower_mark_eV": -5.4, "upper_mark_eV": -0.3}, "O 2p": {"electrons_per_atom": 4.9, "centre_eV": -3.57, "lower_mark_eV": -5.5, "upper_mark_eV": -1.6}}, "shares_within_0.3_eV_of_the_valence_band_top_percent": {"Rh 4d": 53, "O 2p": 36, "Bi 6s": 4, "La 5d": 3, "La 4f": 1, "the rest": 2}, "shares_within_0.3_eV_of_the_conduction_band_bottom_percent": {"Rh 4d": 46, "O 2p": 18, "Bi 6p": 15, "La 5d": 7, "La 4f": 3, "the rest": 11}, "shares_of_the_highest_filled_state_percent": {"Rh 4d": 53, "O 2p": 37, "Bi 6s": 3, "La 5d": 2, "La 4f": 2, "the rest": 2}, "shares_of_the_lowest_empty_state_percent": {"Rh 4d": 47, "O 2p": 16, "Bi 6p": 15, "La 5d": 8, "La 4f": 2, "the rest": 12}}, "structure": {"cell": {"a": 5.723, "b": 6.073, "c": 9.925, "beta": 123.61}, "sites": [["La", "4e", 0.272, 0.0628, 0.75], ["Bi", "2a", 0, 0, 0], ["Rh", "2d", 0.5, 0, 0.5], ["O", "4e", 0.1454, 0.0531, 0.2694], ["O", "4e", 0.2642, 0.6845, 0.0589], ["O", "4e", 0.3936, 0.2111, 0.067]], "relaxed_in": "r²SCAN", "starting_structure": "a calculated one from the Alexandria database"}, "ground_state": {"method": "r²SCAN", "program": "our DFT code", "energy_above_hull_meV_per_atom": 105, "magnetic_order": "none"}, "run_times": {"this_property": ["Our DFT code, r²SCAN single point with density of states (20 atoms, 60 k-points, 630-point k-mesh for the density of states): 41 s on 16 vCPUs (AMD EPYC)."]}}